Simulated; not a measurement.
{"formula": "Ca2InGaSe5", "space_group": "Cmc2_1", "property": "refractive index and optical absorption", "method": {"name": "r²SCAN+rVV10 by independent particles, moved to HSE06's gap, without excitons, local fields, phonons or spin–orbit coupling", "program": "dft", "known_error": "In our tests on 54 crystals with direct gaps over 1.2 eV, it missed the refractive index measured below the gap by 3% on average, while Abbe numbers were about a quarter too high, and absorption near the edge was often only half the measured."}, "notes": ["The onsets share the error of HSE06's gap. In our tests on 150 semiconductors to which it gave 1 to 4 eV, HSE06 missed the measured gap by 0.3 eV on average, and was up to about 1 eV too narrow in ionic ones.", "Coordinates of k are in the reciprocal axes of the conventional cell.", "The remaining notes are on the crystal's structure and ground state.", "The gap in r²SCAN+rVV10 is typically 20 to 30% too narrow, by our tests."], "caution": "Some of these results are doubtful; see the notes after them.", "values": {"refractive_index_at_long_wavelengths": 2.66, "electronic_permittivity": 7.06, "refractive_index_at_589_nm": 2.95, "refractive_index_at_589_nm_by_polarisation": {"along a": 2.96, "along b": 2.82, "along c": 3.05}, "birefringence_at_long_wavelengths": 0.126, "birefringence_at_589_nm": 0.228, "abbe_number": null, "onset_of_direct_absorption_at_1_per_μm_eV": 2.28, "onset_above_band_gap_eV": 0.25, "onset_of_direct_absorption_at_10_per_μm_eV": 2.86, "direct_absorption_at_589_nm_per_μm": 0, "efficiency_of_an_ideal_solar_cell_0.5_μm_thick_by_direct_absorption_percent": 15.2}, "structure": {"cell": {"a": 3.926, "b": 18.263, "c": 12.232}, "sites": [["Ca", "4a", 0, 0.1097, 0], ["Ca", "4a", 0, 0.1207, 0.3634], ["In", "4a", 0, 0.2196, 0.6434], ["Ga", "4a", 0, 0.4396, 0.23], ["Se", "4a", 0, 0.0448, 0.6165], ["Se", "4a", 0, 0.2817, 0.9905], ["Se", "4a", 0, 0.314, 0.2956], ["Se", "4a", 0, 0.3616, 0.6758], ["Se", "4a", 0, 0.4994, 0.3999]], "relaxed_in": "r²SCAN+rVV10", "starting_structure": "a calculated one from the Alexandria database"}, "ground_state": {"method": "r²SCAN+rVV10", "program": "dft", "energy_above_hull_meV_per_atom": 37, "magnetic_order": "none"}, "notes_on_the_results": {"notes": ["Every transition is moved up by 0.42 eV, which makes the least direct gap 2.13 eV, as in HSE06. The band gap in HSE06 is 2.03 eV, and without phonons nothing is absorbed between the two.", "The transition across r²SCAN+rVV10's least direct gap, at the zone-boundary point k = (0, 1, 0), is weak: its Kane energy 2|p|²/m is 0.02 eV, as a mean over polarisations (0.06 along a, 0.00 along b and 0.00 along c). The first transition at that point whose mean Kane energy is 1 eV or more lies 0.70 eV higher.", "Some polarisation reaches 1 per μm at 2.20 eV, and at 2.42 eV all of them do, a spread of 0.22 eV. By axis, it is first reached at 2.27 eV along a, 2.42 eV along b and 2.20 eV along c.", "Up to 9 eV, the mean ε₂, smoothed by 0.1 eV, has a peak of 12 at 5.8 eV.", "The mean index rises by 0.3244 from 656 to 486 nm, for an Abbe number of 6.0, which doesn't count, since the crystal absorbs at or near those wavelengths.", "Sunlight (AM1.5G) offers 14.0 mA/cm² above the band gap of 2.03 eV, of which a film 500 nm thick on a mirror, with no reflection at its front, absorbs 9.6 by direct transitions. With only the radiative loss of a perfect absorber with that gap, a film's efficiency would be 15.2%.", "Spin–orbit coupling, which is left out, narrows the band gap by 0.08 eV, and may move the onsets by as much. The absorption at 589 nm could then be much stronger."]}, "run_times": {"this_property": ["HSE06 single point with band energies (18 atoms, 24 k-points, bands at 5 k-points): 60 s on 16 vCPUs (AMD EPYC).", "r²SCAN+rVV10 single point with independent-particle optics (18 atoms, 81 k-points, 227 bands, k·p interpolation between the k-points): 54 s on 16 vCPUs (AMD EPYC).", "r²SCAN+rVV10 single point with independent-particle optics (18 atoms, 81 k-points, 1 k-point for the optics, 52 empty bands): 29 s on 16 vCPUs (AMD EPYC).", "Together these used 38 vCPU-minutes."]}}